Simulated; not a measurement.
{"formula": "Sr2InGaTe5", "space_group": "Cmc2_1", "property": "orbital make-up of the electronic states", "method": {"name": "r²SCAN+rVV10, with Löwdin's projections of the states", "program": "our DFT code", "known_error": "In our tests on 61 crystals, our DFT code and VASP agreed within 0.05 eV on a centre and 1 point on a share nine times in ten, but another choice of orbitals often changes a share by 10 to 60% of itself, and typically moves a centre by 0.1 eV, or by 0.3 for an early metal's d and 0.7 for a metal's p."}, "notes": ["Our DFT code projects the states on free atoms' orbitals, made orthogonal by Löwdin's method, and our own script averages over energy, so counts and shares are approximate.", "A shell's centre is the mean energy of the middle 80% of its filled states, over all its element's atoms, and its marks are the means around their 10% and 90% points. Its count includes its share of the bonds, so a formally empty shell has one too.", "Energies are from the valence-band top, and states are counted down to −17 eV. A shell may have gaps between its marks, so its centre is a mean and needn't be a level. Weight in a distant band can pull a mark far out, and the centre too.", "The shares of the highest filled and the lowest empty state are means over any states that are degenerate with them. Those within 0.3 eV can differ, since a flatter band nearby can outweigh that state.", "The rest of the states lies in shells that aren't named, such as most elements' outer s, or in no orbital, as between the atoms. Most metals' empty p shells aren't projected on, so their neighbours' counts and shares take in part of that weight.", "The empty d shell of Sr is projected on for the shares, and not for the counts.", "The d shell of Sr is wide enough to take in part of the neighbours' states, so its weight in the filled states can be too high.", "These states are calculated without spin–orbit coupling, which would split In 5p and Te 5p.", "The remaining notes are on the crystal's structure and ground state.", "Without spin–orbit coupling, a narrow gap in r²SCAN+rVV10 of a compound of Sb, Te, Hg or Tl can be too wide as well as too narrow.", "With spin–orbit coupling a gap in r²SCAN+rVV10 is usually too narrow, so it needn't be nearer the real one than the gap without."], "structure": {"cell": {"a": 4.295, "b": 20.667, "c": 13.252}, "sites": [["Sr", "4a", 0, 0.1128, 0], ["Sr", "4a", 0, 0.1174, 0.3803], ["In", "4a", 0, 0.2274, 0.6544], ["Ga", "4a", 0, 0.4349, 0.2303], ["Te", "4a", 0, 0.0425, 0.619], ["Te", "4a", 0, 0.2804, 1.0028], ["Te", "4a", 0, 0.3143, 0.3009], ["Te", "4a", 0, 0.3613, 0.6874], ["Te", "4a", 0, 0.4949, 0.4015]], "relaxed_in": "r²SCAN+rVV10", "starting_structure": "a calculated one from the Alexandria database"}, "values": {"filled_shells": {"In 5s": {"electrons_per_atom": 1.1, "centre_eV": -5.66, "lower_mark_eV": -10.6, "upper_mark_eV": -3.5}, "In 5p": {"electrons_per_atom": 1.7, "centre_eV": null, "lower_mark_eV": null, "upper_mark_eV": -1.4}, "Ga 4s": {"electrons_per_atom": 1.2, "centre_eV": -6.76, "lower_mark_eV": -11.5, "upper_mark_eV": -3.9}, "Ga 4p": {"electrons_per_atom": 1.9, "centre_eV": null, "lower_mark_eV": null, "upper_mark_eV": -1.2}, "Te 5s": {"electrons_per_atom": 1.8, "centre_eV": -10.5, "lower_mark_eV": -11.4, "upper_mark_eV": -7.6}, "Te 5p": {"electrons_per_atom": 4.7, "centre_eV": -1.86, "lower_mark_eV": -4.2, "upper_mark_eV": -0.5}}, "shares_within_0.3_eV_of_the_valence_band_top_percent": {"Te 5p": 88, "Sr 4d": 5, "Ga 4p": 3, "Te 5s": 1, "In 5p": 1, "the rest": 2}, "shares_within_0.3_eV_of_the_conduction_band_bottom_percent": {"Te 5p": 38, "In 5s": 30, "Sr 4d": 10, "Ga 4s": 5, "In 5p": 5, "Ga 4p": 3, "Te 5s": 2, "the rest": 7}, "shares_of_the_highest_filled_state_percent": {"Te 5p": 84, "Sr 4d": 5, "Ga 4p": 4, "Te 5s": 2, "In 5p": 1, "In 5s": 1, "the rest": 2}, "shares_of_the_lowest_empty_state_percent": {"Te 5p": 37, "Ga 4s": 25, "In 5s": 12, "Sr 4d": 8, "Te 5s": 5, "In 5p": 4, "Ga 4p": 3, "the rest": 6}}, "ground_state": {"method": "r²SCAN+rVV10", "program": "our DFT code", "energy_above_hull_meV_per_atom": 38, "magnetic_order": "none"}, "notes_on_the_results": {"notes": ["Part of In 5p lies far down, among the s bands, which pull its lower mark down to −10.8 eV, and can pull its centre too, which comes out at −4.56 eV, so neither is given as a value.", "Part of Ga 4p lies far down, among the s bands, which pull its lower mark down to −10.8 eV, and can pull its centre too, which comes out at −4.59 eV, so neither is given as a value."]}, "run_times": {"this_property": ["Our DFT code, r²SCAN+rVV10 single point with density of states, 2 runs (18 atoms, 147 k-points, 845-point k-mesh for the density of states): 4.0 to 4.2 min each on 16 vCPUs (AMD EPYC).", "Of these, the runs added for the analysis of the shells (methods run: r²SCAN+rVV10) used 67 vCPU-minutes.", "Of these, the runs added for the analysis of the band edges (methods run: r²SCAN+rVV10) used 64 vCPU-minutes.", "A calculation may also rest on runs that weren't added for it."]}}